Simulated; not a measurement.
{"material": "amorphous SiO₂/largely crystalline HfO₂ with an oxide layer of Rb, at 10.9×10¹⁴ cations/cm²", "family": "thinner and thicker dipole layers between amorphous silica and largely crystalline hafnia", "design": {"dopant": "Rb", "codopant": null, "share": 50, "cations": 12}, "added_cations_1e14_per_cm2": {"Rb": 10.88}, "method": "Learned potentials made this structure. NEP89 quenched the two films, and PET-MAD relaxed them, and then, with every mass set to 25 u, melted the middle of the stack at 5000 K, held it at 3200 K for 4.5 ps, cooled it to 1400 K in 9 ps and then to 100 K, and relaxed it. r²SCAN at 500 eV (PAW, Γ point, dipole correction) then relaxed it for up to 12 steps, towards 0.12 eV/Å. Atoms tagged 0 stayed where the potentials put them, and those tagged 2 moved as one body. The undoped stacks' and crystalline oxides' values were calculated beforehand in the DFT code, with the same PAW files. A threshold shift is the vacuum step of a blank, which is the same stack with a layer of HfO₂, less this stack's. The blank's layer has as many cations as this one. What HSE06 adds to the blank is taken from a blank with eight. No cell was tested for whether bonds still join the silica to the hafnia.", "check_against_measurements": "At this dose the method failed its check. With La, Al and Y, mean shifts from the blank were 0.37 V off, where predicting no shift gives 0.29, though the three came out in the measured order. From the stack with no layer, which wasn't the check's zero, they were 0.20 V off. The measured values were interpolated or scaled from other doses, and the other elements and quantities are unchecked at this one. No measured shift was compared for Rb.", "limits": "There is no silicon channel, gate metal or fixed charge, and the layer was put at the interface by hand. The potentials have no explicit long-range electrostatics. PET-MAD's energies favour large dipoles more than r²SCAN's do, so it probably exaggerates differences between layers. The slab's free faces can set its gap. The melt's height is fixed by an assumed volume for each oxide, which the added thickness mostly repeats.", "note": "This is one small glass. Its step scatters from glass to glass by 0.6 to 1.2 V, depending on the layer, so only the mean of many is a prediction. A state's shares are as the DFT code divides it among the atoms, and another division would give other shares.", "zero_of_the_shifts": "The blank only adds HfO₂ to HfO₂, which should shift nothing, yet its vacuum step lies 0.41 ± 0.05 V from that of the stack with no layer, for an unknown cause. So the zero of these shifts is unsure by about that much, and those from the blank were mostly more negative than the measured ones.", "threshold_shift_of_all_cells_V": {"mean": -2.973, "standard_error": 0.124, "cells": 98, "mean_from_the_stack_with_no_layer": -2.576}, "r2SCAN": {"vacuum_step_hafnia_less_silica_eV": 2.531, "slab_gap_eV": 1.316, "highest_filled_state_shares": {"O": 0.92, "Si": 0.0, "Hf": 0.04, "Rb": 0.04}, "lowest_empty_state_shares": {"O": 0.6, "Si": 0.3, "Hf": 0.0, "Rb": 0.09}, "threshold_shift_V": -3.276, "largest_force_left_eV_per_angstrom": 0.102, "dopants": {"Rb": {"effective_coordination_number": 4.69, "oxygen_bond_angstrom": 2.83, "share_of_its_oxygens_on_Si": 0.55, "share_of_its_oxygens_on_Hf": 0.47}}, "Si_O_Si_bridges": 45, "oxygens_on_one_Si": 6, "O_O_bonds": 0}, "structure_from_the_learned_potentials": {"cell_angstrom": [10.5, 10.5, 31.0], "elements": "O O O Si O Si O Si O O O Si Si O Si O Si O O Si O O O Si Si O O O Si Si O Si O Si O Si O Si O Si O O Si O Si O O O O Si O O O O O O O O O O Si O Si O Si O O O O O Si O Hf Hf O Hf O O O O O O Hf O Hf Hf O Hf O Hf O O O O O Hf Hf Hf O O Hf O Hf O O O O Hf Hf O O O Hf O O O Hf O O Hf O O O Hf O O O O O O Hf O Hf O O O Hf O O Hf O O Hf O Rb O Rb Rb O Rb Rb O Rb O O Rb Rb Rb O Rb Rb Rb", "tags": "111010011010001111101001000000111001010101100100101101010011110010001110222112122122121111221112111212121121212122121122212221212111212212121221111111111111111111", "positions_angstrom": [[2.611, 5.914, 10.061], [3.909, 1.302, 11.87], [4.877, 0.177, 9.893], [3.048, 6.274, 8.558], [5.392, 6.496, 10.547], [3.704, 4.766, 6.093], [3.866, 1.414, 7.603], [3.8, 10.404, 10.998], [3.401, 4.332, 15.252], [5.513, 8.206, 5.478], [7.383, 5.256, 12.344], [8.765, 9.824, 6.411], [5.03, 0.634, 8.42], [2.208, 0.648, 5.654], [4.886, 3.869, 14.918], [4.343, 9.024, 11.753], [5.655, 7.358, 9.11], [7.54, 1.027, 14.302], [8.504, 1.499, 9.936], [8.962, 6.721, 6.602], [5.643, 5.238, 14.319], [8.94, 5.704, 7.882], [10.147, 10.12, 5.566], [2.464, 4.637, 11.08], [7.987, 1.631, 8.397], [7.657, 6.452, 5.631], [0.04, 3.918, 9.039], [5.44, 9.821, 7.529], [5.764, 9.775, 5.922], [8.961, 4.293, 8.678], [9.937, 2.186, 14.471], [5.594, 7.91, 11.418], [1.163, 1.552, 8.652], [3.611, 1.467, 6.003], [2.461, 5.691, 5.49], [6.841, 6.13, 13.641], [8.666, 0.412, 7.601], [9.662, 0.892, 10.896], [1.766, 6.825, 7.737], [1.176, 0.006, 9.126], [6.324, 6.992, 7.676], [8.139, 4.365, 10.081], [4.714, 2.796, 12.091], [6.371, 1.542, 8.47], [6.106, 6.777, 6.07], [9.292, 0.469, 12.38], [8.414, 3.063, 7.748], [5.112, 5.533, 5.667], [2.384, 10.174, 10.216], [1.471, 6.856, 6.128], [6.39, 8.524, 10.061], [10.362, 10.148, 10.04], [4.819, 0.511, 5.326], [6.089, 3.041, 11.274], [8.879, 8.308, 7.007], [3.82, 4.136, 11.852], [3.632, 4.993, 7.713], [3.628, 3.132, 5.68], [1.335, 5.024, 12.099], [0.31, 2.062, 11.016], [8.764, 1.627, 13.54], [6.086, 7.48, 12.888], [1.202, 9.896, 6.073], [1.726, 8.403, 5.593], [7.502, 3.848, 11.533], [1.096, 9.805, 7.677], [4.09, 7.516, 8.756], [7.354, 10.024, 5.594], [8.44, 2.91, 12.435], [2.345, 3.366, 10.067], [0.933, 2.758, 9.687], [10.402, 6.494, 5.86], [4.125, 9.38, 25.24], [9.382, 9.375, 25.252], [5.272, 0.627, 25.674], [2.919, 9.261, 21.478], [1.643, 4.172, 22.011], [0.346, 2.375, 23.855], [3.274, 1.472, 16.845], [5.597, 5.879, 23.855], [5.268, 4.129, 25.669], [4.156, 7.638, 21.73], [4.121, 5.876, 25.239], [8.128, 2.375, 23.669], [5.968, 0.603, 20.126], [1.463, 0.627, 24.137], [6.931, 5.853, 20.088], [0.37, 7.587, 20.401], [1.688, 5.927, 19.921], [8.319, 5.899, 21.533], [0.349, 9.376, 23.857], [8.123, 5.878, 23.668], [9.451, 3.982, 21.434], [9.532, 7.619, 21.943], [4.453, 5.871, 20.102], [1.458, 7.625, 24.133], [5.647, 4.176, 20.354], [2.841, 2.529, 21.394], [7.01, 7.613, 21.988], [2.832, 0.631, 25.612], [4.764, 2.27, 17.735], [0.025, 7.621, 25.667], [3.041, 5.862, 21.522], [5.268, 7.627, 25.67], [7.092, 2.457, 19.998], [6.818, 0.684, 22.02], [8.086, 0.627, 25.63], [5.656, 7.609, 20.237], [4.122, 2.376, 25.242], [5.969, 0.732, 18.052], [2.871, 5.873, 23.65], [2.112, 0.652, 21.889], [1.459, 4.125, 24.134], [2.877, 9.388, 23.652], [4.17, 4.06, 21.749], [5.603, 9.38, 23.86], [8.279, 2.344, 21.607], [9.606, 8.98, 19.758], [2.828, 4.128, 25.608], [9.38, 2.372, 25.252], [0.343, 5.874, 23.851], [9.964, 3.663, 18.401], [8.083, 7.627, 25.625], [6.713, 4.127, 24.151], [0.025, 4.124, 25.669], [4.446, 2.073, 20.037], [2.875, 2.374, 23.651], [9.614, 6.058, 19.894], [2.829, 7.629, 25.602], [6.97, 4.149, 22.06], [8.466, 9.347, 21.453], [7.936, 6.573, 14.656], [9.377, 5.873, 25.251], [7.039, 9.359, 20.028], [8.082, 4.126, 25.625], [8.132, 9.384, 23.669], [0.333, 4.31, 19.981], [0.029, 0.624, 25.672], [1.659, 7.577, 22.048], [6.717, 0.628, 24.154], [5.499, 7.746, 18.311], [5.602, 2.377, 23.861], [6.712, 7.628, 24.152], [1.872, 8.889, 19.828], [3.207, 6.501, 13.618], [9.356, 0.707, 21.382], [1.3, 3.158, 16.669], [9.961, 4.893, 13.991], [4.906, 2.741, 13.677], [5.261, 0.206, 14.809], [10.258, 7.1, 10.379], [4.487, 9.776, 20.362], [3.509, 5.959, 17.691], [5.711, 3.068, 16.042], [1.808, 2.897, 19.76], [7.788, 8.854, 17.498], [3.505, 9.425, 17.752], [0.48, 0.66, 19.169], [5.26, 4.078, 18.405], [7.621, 5.374, 17.502], [1.884, 2.1, 13.642], [8.261, 2.005, 16.911]]}, "structure_after_r2SCAN": {"cell_angstrom": [10.5, 10.5, 31.0], "elements": "O O O Si O Si O Si O O O Si Si O Si O Si O O Si O O O Si Si O O O Si Si O Si O Si O Si O Si O Si O O Si O Si O O O O Si O O O O O O O O O O Si O Si O Si O O O O O Si O Hf Hf O Hf O O O O O O Hf O Hf Hf O Hf O Hf O O O O O Hf Hf Hf O O Hf O Hf O O O O Hf Hf O O O Hf O O O Hf O O Hf O O O Hf O O O O O O Hf O Hf O O O Hf O O Hf O O Hf O Rb O Rb Rb O Rb Rb O Rb O O Rb Rb Rb O Rb Rb Rb", "tags": "111010011010001111101001000000111001010101100100101101010011110010001110222112122122121111221112111212121121212122121122212221212111212212121221111111111111111111", "positions_angstrom": [[2.632, 5.907, 10.053], [3.849, 1.327, 11.91], [4.826, 0.23, 9.896], [3.048, 6.274, 8.558], [5.422, 6.521, 10.53], [3.704, 4.766, 6.093], [3.866, 1.414, 7.603], [3.764, 10.446, 11.019], [3.26, 4.545, 15.155], [5.513, 8.206, 5.478], [7.332, 5.267, 12.29], [8.765, 9.824, 6.411], [5.03, 0.634, 8.42], [2.208, 0.648, 5.654], [4.749, 4.04, 14.929], [4.308, 9.031, 11.709], [5.652, 7.382, 9.108], [7.345, 1.09, 14.18], [8.49, 1.497, 9.923], [8.962, 6.721, 6.602], [5.569, 5.346, 14.255], [8.94, 5.704, 7.882], [10.147, 10.12, 5.566], [2.422, 4.66, 11.1], [7.987, 1.631, 8.397], [7.657, 6.452, 5.631], [0.04, 3.918, 9.039], [5.44, 9.821, 7.529], [5.764, 9.775, 5.922], [8.961, 4.293, 8.678], [9.838, 2.106, 14.463], [5.579, 7.95, 11.402], [1.135, 1.549, 8.669], [3.611, 1.467, 6.003], [2.461, 5.691, 5.49], [6.818, 6.157, 13.594], [8.666, 0.412, 7.601], [9.626, 0.887, 10.909], [1.766, 6.825, 7.737], [1.146, 0.0, 9.143], [6.324, 6.992, 7.676], [8.1, 4.348, 10.06], [4.645, 2.83, 12.164], [6.371, 1.542, 8.47], [6.106, 6.777, 6.07], [9.192, 0.44, 12.362], [8.414, 3.063, 7.748], [5.112, 5.533, 5.667], [2.358, 10.181, 10.219], [1.471, 6.856, 6.128], [6.369, 8.571, 10.034], [10.329, 10.144, 10.046], [4.819, 0.511, 5.326], [6.019, 3.045, 11.318], [8.879, 8.308, 7.007], [3.764, 4.171, 11.88], [3.632, 4.993, 7.713], [3.628, 3.132, 5.68], [1.255, 5.103, 12.055], [0.271, 2.052, 11.026], [8.657, 1.612, 13.517], [6.119, 7.535, 12.844], [1.202, 9.896, 6.073], [1.726, 8.403, 5.593], [7.445, 3.84, 11.527], [1.096, 9.805, 7.677], [4.09, 7.516, 8.756], [7.354, 10.024, 5.594], [8.421, 2.912, 12.391], [2.315, 3.372, 10.094], [0.913, 2.754, 9.717], [10.402, 6.494, 5.86], [3.505, 9.771, 25.265], [8.761, 9.766, 25.277], [4.651, 1.018, 25.699], [2.313, 9.64, 21.523], [1.038, 4.551, 21.996], [-0.275, 2.766, 23.88], [2.979, 1.848, 16.711], [4.977, 6.27, 23.88], [4.647, 4.52, 25.694], [3.552, 8.012, 21.764], [3.501, 6.267, 25.264], [7.507, 2.766, 23.694], [5.39, 0.957, 20.175], [0.842, 1.018, 24.162], [6.334, 6.25, 20.094], [-0.227, 7.965, 20.434], [1.097, 6.311, 19.923], [7.708, 6.283, 21.566], [-0.272, 9.767, 23.882], [7.502, 6.269, 23.693], [8.837, 4.345, 21.409], [8.932, 7.99, 21.976], [3.85, 6.26, 20.123], [0.837, 8.016, 24.158], [5.059, 4.585, 20.362], [2.244, 2.914, 21.402], [6.4, 7.991, 21.999], [2.211, 1.022, 25.638], [4.376, 2.624, 17.79], [-0.596, 8.012, 25.692], [2.436, 6.242, 21.555], [4.647, 8.018, 25.695], [6.473, 2.855, 20.003], [6.187, 1.095, 22.041], [7.465, 1.018, 25.655], [5.038, 8.011, 20.293], [3.502, 2.767, 25.267], [5.54, 1.053, 18.085], [2.25, 6.264, 23.675], [1.519, 1.041, 21.868], [0.838, 4.516, 24.16], [2.256, 9.778, 23.677], [3.579, 4.424, 21.734], [4.982, 9.771, 23.885], [7.65, 2.735, 21.644], [9.005, 9.356, 19.803], [2.208, 4.519, 25.633], [8.759, 2.763, 25.277], [-0.278, 6.265, 23.877], [9.451, 4.07, 18.355], [7.462, 8.018, 25.65], [6.093, 4.518, 24.176], [-0.596, 4.515, 25.694], [3.851, 2.408, 19.963], [2.255, 2.765, 23.676], [9.013, 6.437, 19.913], [2.208, 8.02, 25.627], [6.356, 4.55, 22.062], [7.87, 9.716, 21.517], [7.975, 6.564, 14.546], [8.756, 6.264, 25.276], [6.445, 9.72, 20.09], [7.461, 4.517, 25.65], [7.511, 9.775, 23.694], [-0.252, 4.704, 20.005], [-0.592, 1.015, 25.697], [1.059, 7.959, 22.063], [6.097, 1.019, 24.179], [4.878, 8.164, 18.338], [4.981, 2.768, 23.886], [6.092, 8.019, 24.177], [1.278, 9.267, 19.854], [3.149, 6.684, 13.662], [8.721, 1.094, 21.41], [1.065, 3.622, 16.945], [9.938, 4.781, 14.093], [4.805, 2.828, 13.749], [5.174, 0.377, 15.232], [9.899, 7.008, 10.928], [3.9, 10.144, 20.414], [2.989, 6.395, 17.725], [5.54, 3.325, 16.121], [1.239, 3.293, 19.745], [7.285, 9.148, 17.69], [2.892, 9.871, 17.862], [-0.111, 1.033, 19.294], [4.68, 4.486, 18.37], [7.215, 5.644, 17.614], [1.958, 2.074, 14.145], [7.946, 2.245, 16.975]]}, "run_times": ["melt and quench of 2 cells with the learned potential PET-MAD, 64 runs (162 atoms): 3,650 to 7,437 s each on 4 vCPUs (AMD EPYC).", "r²SCAN relaxation, 106 runs (162 atoms): 187 to 972 s each on 16 vCPUs (AMD EPYC, Intel Xeon).", "HSE06 single point, 4 runs (162 atoms): 448 to 1,031 s each on 16 vCPUs (AMD EPYC, Intel Xeon).", "r²SCAN relaxation (162 atoms): 435 s on 16 vCPUs (AMD EPYC)."]}